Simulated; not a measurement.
{"formula": "Ba2OSe", "space_group": "I-42d", "property": "orbital make-up of the electronic states", "method": {"name": "r²SCAN+rVV10, with Löwdin's projections of the states", "program": "our DFT code", "known_error": "In our tests on 61 crystals, our DFT code and VASP agreed within 0.05 eV on a centre and 1 point on a share nine times in ten, but another choice of orbitals often changes a share by 10 to 60% of itself, and typically moves a centre by 0.1 eV, or by 0.3 for an early metal's d and 0.7 for a metal's p."}, "notes": ["Our DFT code projects the states on free atoms' orbitals, made orthogonal by Löwdin's method, and our own script averages over energy, so counts and shares are approximate.", "A shell's centre is the mean energy of the middle 80% of its filled states, over all its element's atoms, and its marks are the means around their 10% and 90% points. Its count includes its share of the bonds, so a formally empty shell has one too.", "What a shell has below the lowest energy that is counted, as in the 2s bands of N, O and F, is left out, so its count can be short.", "Energies are from the valence-band top, and states are counted down to −12 eV, or −17 for Ba 5p. A shell may have gaps between its marks, so its centre is a mean and needn't be a level. Weight in a distant band can pull a mark far out, and the centre too.", "The shares of the highest filled and the lowest empty state are means over any states that are degenerate with them. Those within 0.3 eV can differ, since a flatter band nearby can outweigh that state.", "The empty d shell of Ba is projected on for the shares, and not for the counts.", "The d shell of Ba is wide enough to take in part of the neighbours' states, so its weight in the filled states can be too high.", "These states are calculated without spin–orbit coupling, which would split Ba 5p and Se 4p.", "The remaining notes are on the crystal's structure and ground state.", "The gap in r²SCAN+rVV10 is typically 20 to 30% too narrow, by our tests."], "caution": "Some of these results are doubtful; see the notes after them.", "structure": {"cell": {"a": 7.501, "c": 8.413}, "sites": [["Ba", "8d", 0.1775, 0.25, 0.125], ["O", "4a", 0, 0, 0], ["Se", "4b", 0, 0, 0.5]], "relaxed_in": "r²SCAN+rVV10", "starting_structure": "a calculated one from the Alexandria database"}, "values": {"filled_shells": {"Ba 5p": {"electrons_per_atom": 5.9, "centre_eV": -11.59, "lower_mark_eV": -12.2, "upper_mark_eV": -10.7}, "O 2p": {"electrons_per_atom": 5.4, "centre_eV": -1.41, "lower_mark_eV": -1.9, "upper_mark_eV": -0.7}, "Se 4p": {"electrons_per_atom": 5.4, "centre_eV": -0.63, "lower_mark_eV": -1.5, "upper_mark_eV": -0.1}}, "shares_within_0.3_eV_of_the_valence_band_top_percent": {"Se 4p": 78, "Ba 5d": 10, "O 2p": 8, "the rest": 4}, "shares_within_0.3_eV_of_the_conduction_band_bottom_percent": {"Ba 5d": 15, "Se 4p": 3, "O 2p": 1, "the rest": 82}, "shares_of_the_highest_filled_state_percent": {"Se 4p": 83, "O 2p": 8, "Ba 5d": 4, "the rest": 4}, "shares_of_the_lowest_empty_state_percent": {"Ba 5d": 12, "the rest": 88}}, "ground_state": {"method": "r²SCAN+rVV10", "program": "our DFT code", "energy_above_hull_meV_per_atom": 123, "magnetic_order": "none"}, "notes_on_the_results": {"notes": ["The highest energy at which Ba 5p holds most of the states is −10.78 eV, and the next band begins 0.45 eV above that.", "The rest of the states lies in shells that aren't named, such as most elements' outer s, or in no orbital, as between the atoms. At the conduction-band bottom it is so large that the named shells are a poor description. Most metals' empty p shells aren't projected on, so their neighbours' counts and shares take in part of that weight.", "The remaining notes are on the crystal's structure and ground state.", "Another structure of this formula, one built by analogy with a form of Ba₂OTe, in space group P4/nmm, lies 95 meV per atom below the crystal."]}, "run_times": {"this_property": ["Our DFT code, r²SCAN+rVV10 single point with density of states, 2 runs (8 atoms, 5×5×5 k-mesh, 11×11×11 k-mesh for the density of states): 14 to 42 s each on 16 vCPUs.", "Of these, the runs added for the analysis of the shells (methods run: r²SCAN+rVV10) used 3.7 vCPU-minutes.", "Of these, the runs added for the analysis of the band edges (methods run: r²SCAN+rVV10) used 11 vCPU-minutes.", "A calculation may also rest on runs that weren't added for it."]}}